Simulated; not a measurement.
{"formula": "CsHgSbTe3", "space_group": "Cmc2_1", "property": "Bader charges", "method": {"name": "r²SCAN+rVV10, with Bader's analysis of the density", "program": "our DFT code", "known_error": "In our tests on over 100 crystals, our DFT code's and VASP's mean charges of an element differed by 0.01 e in the median, and by about 0.3 e at most, in perchlorates, where our DFT code's match a calculation with all the electrons."}, "notes": ["Sites are numbered by element in the order of the structure's list, and are given only where an element's atoms differ by 0.05 e or more.", "A Bader charge is not an oxidation state: in a salt it's usually smaller, and in an alloy it also counts how the atoms share the space.", "Our own script averages the atoms' charges, and gives any maximum of the density on a bond between two like atoms of a non-metal or metalloid to those atoms.", "The values leave out spin–orbit coupling.", "The remaining notes are on the crystal's structure and ground state.", "Without spin–orbit coupling, a narrow gap in r²SCAN+rVV10 of a compound of Sb, Te, Hg or Tl can be too wide as well as too narrow."], "structure": {"cell": {"a": 4.517, "b": 16.417, "c": 11.837}, "sites": [["Cs", "4a", 0, 0.2514, 0], ["Hg", "4a", 0, 0.4469, 0.4952], ["Sb", "4a", 0, 0.0058, 0.7424], ["Te", "4a", 0, 0.0584, 0.5076], ["Te", "4a", 0, 0.3695, 0.2858], ["Te", "4a", 0, 0.376, 0.7115]], "relaxed_in": "r²SCAN+rVV10", "starting_structure": "a calculated one, made by putting other elements into a structure from the Materials Project or the Crystallography Open Database and relaxing it with the learned potential PET-OMat"}, "values": {"mean_charges_e": {"Cs": 0.77, "Hg": 0.08, "Sb": 0.69, "Te": -0.52}, "charges_of_unlike_sites_e": {"Te1": -0.46, "Te2": -0.52, "Te3": -0.57}, "mean_basin_volumes_Å3": {"Cs": 38.8, "Hg": 26.4, "Sb": 25.2, "Te": 43.0}}, "ground_state": {"method": "r²SCAN+rVV10", "program": "our DFT code", "energy_above_hull_meV_per_atom": 0, "magnetic_order": "none"}, "run_times": {"this_property": ["Our DFT code, r²SCAN+rVV10 single point with Bader charges (12 atoms, 96 k-points): 45 s on 4 vCPUs (AMD EPYC)."]}}